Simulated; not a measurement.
{"formula": "BaC2O4·2H2O", "space_group": "P2_1/c", "property": "relaxed structure and formation energy", "method": {"name": "r²SCAN+rVV10", "program": "dft", "known_error": "On molecular and organic crystals with hydrogen in our tests, none with a Hubbard U, it put 14 formation energies 0.1 eV per atom below their measured enthalpies, and made volumes 5% too small, on average. Its competing phases and elements may have used any of our builds. Put on one zero, their energies agreed within 0.13 meV per atom in nine of ten, but about one magnetic run in fifty ended in another state."}, "notes": ["A learned potential took the relaxation's first steps, and DFT finished it. No distortion of lower symmetry was looked for, except any that an order of spins or orbitals brings, so the crystal may be unstable against one.", "The hull is built from a list of measured and predicted phases of these elements, in the same method. Most of those were relaxed by a learned potential and then loosely by DFT, which in a few left the potential's cell as it was.", "The formation energy leaves out zero-point energy, which matters with so much hydrogen.", "A label such as H1 counts that element's sites, in the structure's order.", "The formation energy is relative to bcc Ba, H₂ molecules, graphite and O₂ molecules.", "Our list of phases has no other structure of this formula, so none was compared.", "The gap in r²SCAN+rVV10 is typically 20 to 30% too narrow, by our tests."], "values": {"formation_energy_eV_per_atom": -1.583, "energy_above_hull_meV_per_atom": 29, "cohesive_energy_eV_per_atom": 4.97, "band_gap_eV": 3.77, "gap_is_direct": false, "least_direct_gap_eV": 3.79, "density_g_per_cm3": 3.17, "volume_Å3_per_atom": 10.53, "magnetic_order": "none", "dimensions_of_bonding": 3, "is_polar": false, "nearest_neighbours_Å": {"H–O": 0.98, "C–O": 1.25, "Ba–O": 2.71}, "neighbours": {"Ba": "10 O at 2.71 to 3.19 Å", "H1": "1 O at 0.99 Å, facing 1 O at 1.68 Å (O–H···O 173°)", "H2, H3 and H4": "1 O at 0.98 to 0.99 Å, facing 1 O at 1.76 to 1.84 Å (O–H···O 167 to 169°)", "C1 and C2": "2 O at 1.25 to 1.26 Å (126 to 127° apart) and 1 C at 1.56 Å", "O1 and O2": "1 C at 1.25 to 1.26 Å and 2 Ba at 2.78 to 2.92 Å", "O3": "1 C at 1.26 Å and 2 Ba at 2.84 and 3.19 Å", "O4": "1 C at 1.25 Å and 1 Ba at 2.71 Å", "O5": "2 H at 0.98 and 0.99 Å (106° apart) and 1 Ba at 2.86 Å", "O6": "2 H at 0.98 and 0.99 Å (103° apart) and 2 Ba at 2.85 Å (Ba–O–Ba 110°)"}, "shortest_distances_of_other_pairs_Å": {"Ba–C": 3.43}, "lowest_mixture_of_other_formulas": [{"formula": "H2O", "space_group": "R-3", "share_of_atoms": 0.462, "formation_energy_eV_per_atom": -1.067, "structure_is_from": "the Materials Project"}, {"formula": "BaCO3", "space_group": "Pnma", "share_of_atoms": 0.385, "formation_energy_eV_per_atom": -2.494, "structure_is_from": "the Materials Project"}, {"formula": "CO2", "space_group": "Pa-3", "share_of_atoms": 0.115, "formation_energy_eV_per_atom": -1.384, "structure_is_from": "the Materials Project"}, {"formula": "C", "share_of_atoms": 0.038}], "energy_above_that_mixture_meV_per_atom": 29}, "structure": {"cell": {"a": 7.394, "b": 11.011, "c": 6.994, "beta": 105.9}, "sites": [["Ba", "4e", 0.1941, 0.0093, 0.2888], ["H", "4e", 0.2522, 0.2175, 0.9022], ["H", "4e", 0.3632, 0.5227, 0.2747], ["H", "4e", 0.4058, 0.1109, 0.7366], ["H", "4e", 0.4643, 0.242, 0.4653], ["C", "4e", 0.0378, 0.7469, 0.4894], ["C", "4e", 0.2086, 0.6994, 0.4206], ["O", "4e", 0.0125, 0.6412, 0.9954], ["O", "4e", 0.0615, 0.1652, 0.9622], ["O", "4e", 0.2296, 0.5862, 0.4241], ["O", "4e", 0.3107, 0.7237, 0.8687], ["O", "4e", 0.353, 0.2524, 0.8508], ["O", "4e", 0.4199, 0.028, 0.6902]], "relaxed_in": "r²SCAN+rVV10", "before_relaxation": {"source": "a calculated one from the Materials Project", "space_group": "P2_1/c", "cell": {"a": 7.562, "b": 11.169, "c": 7.188, "beta": 104.97}, "sites": [["Ba", "4e", 0.1982, 0.0096, 0.2921], ["H", "4e", 0.2482, 0.2149, 0.903], ["H", "4e", 0.364, 0.5271, 0.2765], ["H", "4e", 0.4038, 0.1067, 0.7399], ["H", "4e", 0.4588, 0.2456, 0.4626], ["C", "4e", 0.0412, 0.7471, 0.4921], ["C", "4e", 0.2128, 0.7015, 0.4284], ["O", "4e", 0.0149, 0.6416, 0.9981], ["O", "4e", 0.0588, 0.1653, 0.9636], ["O", "4e", 0.2349, 0.5889, 0.429], ["O", "4e", 0.3161, 0.7207, 0.8832], ["O", "4e", 0.3494, 0.248, 0.8517], ["O", "4e", 0.4188, 0.0245, 0.6926]]}}, "notes_on_the_results": {"notes": ["Through its 10 O, Ba shares a face with 1 Ba, and edges with 2 Ba. That count leaves out C.", "The relaxed crystal is itself among the listed phases, one from the Materials Project, and the Materials Project or the COD lists a sample in its space group.", "No moments survive from a start with parallel spins.", "The band gap is indirect, from Γ to the zone-boundary point k = (0.5, 0, 0). The least direct gap lies at Γ. Here k is in the reciprocal axes of the conventional cell."]}, "run_times": {"relaxation_and_ground_state": ["The learned potential PET-MAD, first guess at the structure, which DFT may not use (52 atoms): 23 s on 4 vCPUs (AMD EPYC).", "r²SCAN+rVV10 single point, 2 runs (52 atoms): 15 s (20 k-points, spin-polarised) and 28 s (90 k-points) on 16 vCPUs (AMD EPYC).", "r²SCAN+rVV10 relaxation (52 atoms, 20 k-points, 7 steps): 18 s on 16 vCPUs (AMD EPYC).", "r²SCAN+rVV10 single point with band energies, 2 runs (52 atoms, 20 k-points): 14 s (bands at 11 k-points) and 30 s (bands at 61 k-points) on 16 vCPUs (AMD EPYC).", "Together these used 30 vCPU-minutes."]}}